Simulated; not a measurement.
{"material": "amorphous Al₀.₇Ge₀.₃O₁.₆₅ on GaN", "family": "amorphous insulators on GaN and silicon carbide", "design": {"channel": "GaN", "host": "Al", "guest": "Ge", "share": 0.3, "nitrogen": 0}, "what": "one cell of amorphous Al₀.₇Ge₀.₃O₁.₆₅", "formula": "Al32Ge14O76", "method": "Quenched from the melt with the learned potential PET-MAD, which also gave the vibrations, and relaxed with its cell in r²SCAN (our DFT code). The gap with vibrations is from one snapshot, so its difference from the gap at rest is noisy. A gap is at Γ. It passes over one filled level for every 20 anions, and up to as many empty ones that are spread over fewer than ten atoms. Our DFT code is version 0.2.0, and VASP is version 6.6.1, in our patched build r10. PET-MAD gives forces in two ways, as the gradient of its energy and by a quicker direct prediction, which needn't agree with it. This cell was quenched with the gradient, and the glasses in the method's own check against measurements with the direct forces. The optical permittivity is from r²SCAN in VASP.", "check_against_measurements": {"summary": "Barriers for holes were compared with 18 photoemission values from three groups, mostly of simple oxides on GaN. A change of insulator within one group's values was 0.63 eV off, against 1.03 eV for predicting no change, but among the metal oxides alone it was hardly better than predicting no change. Barriers for electrons failed the same check (1.6 eV off, no better than no change), and oxynitrides, the interface's own dipole and the other properties are unchecked.", "properties": {"barrier for holes": {"bar": "missed, with an error in a change of 0.63 eV, where 0.5 was allowed and predicting no change gives 1.03", "least_change_taken_as_resolved": "0.65 eV"}}, "failed": {"barrier for electrons": "an error in a change of 1.63 eV, against a bar of 0.50 and 1.60 for predicting no change"}}, "known_limit": "Against 12 measured cases on GaN and SiC, ten of this method's conduction edges were within about 0.8 eV, as often high as low. MgO's was about 3 eV too low, and that of an oxide of Al and Ti 1.5 eV too high. So a change in the barrier for electrons between insulators was no better than predicting none.", "caveats": ["By our own rule, a cell is partly crystallised if its cations' strongest Bragg peak is over half a perfect crystal's. Glassy ones have 0.15 to 0.4 of it, and some lie between.", "The hybrid's gaps of these glasses can miss those of real films by about 2 eV either way. Silica's is 9.9 eV against a measured 8.9 (Afanas'ev and Stesmans, 2000), and MgO's barriers on GaN are 2.3 eV for holes and 0.1 for electrons, against a measured 1.2 and 2.8 (Supardan and colleagues, 2019)."], "quench_ps": 14.1, "partly_crystallised": false, "density_g_cm3": 3.158, "optical_permittivity_zz": 2.553, "gap_ev": {"r2scan": 3.96, "hse06": 5.114, "dielectric_dependent_pbe0": 7.34, "dielectric_dependent_pbe0_with_vibrations": 6.964}, "cations": {"Al": {"anions_around": 4.344, "median_bond_angstrom": 1.795}, "Ge": {"anions_around": 4.357, "median_bond_angstrom": 1.763}}, "largest_force_left_ev_angstrom": 0.023, "structure_from_learned_potential": {"lattice_angstrom": [[11.582, 0.0, 0.0], [0.0, 11.582, 0.0], [0.0, 0.0, 11.582]], "sites_fractional": [["O", 0.0973, 0.8591, 0.8318], ["O", 0.7927, 0.7807, 0.4196], ["O", 0.4208, 0.5621, 0.4237], ["Ge", 0.3656, 0.5817, 0.577], ["Ge", 0.8373, 0.8335, 0.0501], ["Al", 0.7665, 0.4636, 0.6613], ["Al", 0.0855, 0.7448, 0.9416], ["O", 0.4008, 0.4509, 0.6427], ["O", 0.3356, 0.0726, 0.3891], ["O", 0.1684, 0.9047, 0.047], ["Al", 0.7214, 0.7107, 0.2846], ["Al", 0.3246, 0.1504, 0.8527], ["Ge", 0.703, 0.8976, 0.4607], ["Ge", 0.6048, 0.5591, 0.9042], ["O", 0.7194, 0.8893, 0.9806], ["O", 0.914, 0.7543, 0.9427], ["Al", 0.3442, 0.6391, 0.8616], ["O", 0.2427, 0.4862, 0.263], ["Al", 0.0864, 0.5724, 0.5374], ["O", 0.8752, 0.371, 0.6021], ["O", 0.878, 0.7688, 0.6666], ["Al", 0.765, 0.107, 0.3629], ["Al", 0.0897, 0.2058, 0.8522], ["O", 0.1113, 0.285, 0.268], ["Al", 0.0547, 0.0105, 0.105], ["Al", 0.3703, 0.573, 0.279], ["Al", 0.9408, 0.5136, 0.3621], ["Ge", 0.5447, 0.9167, 0.2356], ["O", 0.5459, 0.4195, 0.8611], ["O", 0.5955, 0.6958, 0.3903], ["O", 0.9108, 0.1584, 0.3734], ["O", 0.5015, 0.6587, 0.589], ["Al", 0.834, 0.1884, 0.1018], ["O", 0.4133, 0.8876, 0.0964], ["O", 0.9516, 0.6147, 0.4796], ["O", 0.4794, 0.2305, 0.5443], ["O", 0.5648, 0.2919, 0.0683], ["Al", 0.9818, 0.3804, 0.7198], ["O", 0.2932, 0.3204, 0.4361], ["O", 0.3741, 0.3967, 0.0255], ["O", 0.2491, 0.5097, 0.867], ["O", 0.7828, 0.5694, 0.311], ["Al", 0.2866, 0.7974, 0.083], ["Al", 0.4678, 0.2989, 0.9519], ["Al", 0.8701, 0.2644, 0.4896], ["Al", 0.8372, 0.6911, 0.5456], ["O", 0.4838, 0.6455, 0.9013], ["Ge", 0.1763, 0.9754, 0.8928], ["O", 0.7286, 0.5841, 0.5714], ["O", 0.8723, 0.3311, 0.0974], ["O", 0.103, 0.7405, 0.6143], ["O", 0.7586, 0.0164, 0.7617], ["O", 0.1276, 0.108, 0.4902], ["O", 0.2564, 0.7298, 0.9467], ["Al", 0.6083, 0.3023, 0.5178], ["O", 0.0906, 0.4858, 0.6637], ["Al", 0.8487, 0.0315, 0.646], ["Al", 0.5908, 0.2031, 0.1975], ["Ge", 0.2373, 0.4005, 0.9724], ["O", 0.5893, 0.8727, 0.5519], ["O", 0.7762, 0.1313, 0.9755], ["O", 0.3959, 0.1606, 0.9971], ["O", 0.0776, 0.0793, 0.9557], ["O", 0.5352, 0.0506, 0.1529], ["O", 0.1226, 0.4462, 0.0607], ["Al", 0.8785, 0.6131, 0.863], ["O", 0.22, 0.2657, 0.905], ["O", 0.7349, 0.1521, 0.2172], ["O", 0.4955, 0.23, 0.3104], ["O", 0.9377, 0.9185, 0.1139], ["O", 0.355, 0.8151, 0.5449], ["O", 0.9697, 0.1341, 0.1417], ["Ge", 0.3954, 0.2087, 0.419], ["O", 0.7198, 0.2214, 0.4592], ["O", 0.7214, 0.6182, 0.8354], ["O", 0.2841, 0.6767, 0.1856], ["Al", 0.0125, 0.83, 0.6973], ["Al", 0.732, 0.4293, 0.3387], ["O", 0.9953, 0.9796, 0.6657], ["O", 0.3322, 0.9906, 0.8963], ["Al", 0.9386, 0.6268, 0.1168], ["O", 0.6378, 0.3678, 0.6571], ["O", 0.4861, 0.525, 0.2023], ["O", 0.2925, 0.6445, 0.715], ["O", 0.0691, 0.2474, 0.7045], ["O", 0.7955, 0.0033, 0.5056], ["Al", 0.0566, 0.119, 0.6206], ["Al", 0.4947, 0.366, 0.7219], ["O", 0.6562, 0.5264, 0.0427], ["Ge", 0.452, 0.0162, 0.0137], ["Al", 0.1582, 0.5764, 0.7602], ["Al", 0.0248, 0.1661, 0.2771], ["Al", 0.215, 0.7774, 0.518], ["O", 0.0792, 0.6822, 0.0814], ["O", 0.9088, 0.1603, 0.597], ["O", 0.6204, 0.4344, 0.4419], ["Ge", 0.485, 0.7908, 0.4752], ["Al", 0.9666, 0.4005, 0.0117], ["O", 0.8675, 0.3813, 0.3812], ["O", 0.1935, 0.0905, 0.7776], ["Al", 0.1538, 0.5741, 0.1665], ["O", 0.0102, 0.5564, 0.2335], ["O", 0.8763, 0.4911, 0.7663], ["O", 0.1681, 0.8718, 0.4128], ["O", 0.9067, 0.5387, 0.9988], ["O", 0.6639, 0.3593, 0.2297], ["Al", 0.5878, 0.577, 0.4871], ["Ge", 0.7097, 0.0205, 0.9025], ["O", 0.5575, 0.0271, 0.9044], ["O", 0.1215, 0.0434, 0.257], ["O", 0.657, 0.9874, 0.3441], ["Ge", 0.1944, 0.0161, 0.3916], ["O", 0.8269, 0.7205, 0.1571], ["O", 0.6442, 0.8134, 0.1983], ["Ge", 0.1831, 0.3782, 0.3544], ["Ge", 0.5793, 0.4359, 0.1325], ["O", 0.4478, 0.8651, 0.3399], ["O", 0.0789, 0.4552, 0.4323], ["O", 0.4306, 0.2508, 0.803], ["O", 0.0019, 0.3334, 0.8797], ["O", 0.2295, 0.6194, 0.4992], ["O", 0.0459, 0.6402, 0.8345]]}, "structure_after_r2scan": {"lattice_angstrom": [[11.615, -0.204, 0.137], [-0.204, 11.556, 0.326], [0.137, 0.326, 12.144]], "sites_fractional": [["O", 0.083, 0.867, 0.8383], ["O", 0.8094, 0.7862, 0.4202], ["O", 0.3712, 0.6748, 0.3479], ["Ge", 0.3739, 0.6028, 0.6085], ["Ge", 0.8183, 0.8113, 0.0401], ["Al", 0.7711, 0.4603, 0.6582], ["Al", 0.066, 0.7385, 0.9327], ["O", 0.4008, 0.4712, 0.6823], ["O", 0.3407, 0.076, 0.4054], ["O", 0.1557, 0.9142, 0.0419], ["Al", 0.7464, 0.7174, 0.2865], ["Al", 0.3229, 0.162, 0.862], ["Ge", 0.7073, 0.8858, 0.4738], ["Ge", 0.5961, 0.5704, 0.9054], ["O", 0.7022, 0.8705, 0.9756], ["O", 0.8978, 0.7414, 0.9373], ["Al", 0.332, 0.6491, 0.8656], ["O", 0.2305, 0.4905, 0.2476], ["Al", 0.1012, 0.5301, 0.5332], ["O", 0.8771, 0.3689, 0.605], ["O", 0.8968, 0.7656, 0.6493], ["Al", 0.7545, 0.133, 0.3607], ["Al", 0.0862, 0.2096, 0.8497], ["O", 0.1068, 0.2742, 0.2654], ["Al", 0.0295, 0.0014, 0.0782], ["Al", 0.3559, 0.5897, 0.2406], ["Al", 0.9561, 0.5152, 0.3628], ["Ge", 0.5863, 0.9347, 0.2502], ["O", 0.558, 0.424, 0.8692], ["O", 0.6138, 0.6697, 0.3548], ["O", 0.9027, 0.1581, 0.3763], ["O", 0.4941, 0.5967, 0.5203], ["Al", 0.8382, 0.1731, 0.1135], ["O", 0.3972, 0.8861, 0.0794], ["O", 0.9833, 0.6092, 0.4782], ["O", 0.4762, 0.2414, 0.5321], ["O", 0.5586, 0.3066, 0.0814], ["Al", 0.9747, 0.3806, 0.7275], ["O", 0.3086, 0.3282, 0.4029], ["O", 0.3687, 0.4064, 0.0084], ["O", 0.23, 0.5255, 0.862], ["O", 0.8129, 0.5809, 0.3333], ["Al", 0.2701, 0.8045, 0.0608], ["Al", 0.4704, 0.3084, 0.9601], ["Al", 0.8697, 0.2646, 0.4945], ["Al", 0.8684, 0.6922, 0.5337], ["O", 0.4747, 0.6505, 0.8898], ["Ge", 0.1675, 0.9822, 0.8916], ["O", 0.751, 0.5866, 0.5681], ["O", 0.896, 0.3082, 0.0973], ["O", 0.1239, 0.743, 0.6516], ["O", 0.7756, 0.0345, 0.792], ["O", 0.1411, 0.1264, 0.5164], ["O", 0.2398, 0.7435, 0.9322], ["Al", 0.6099, 0.3087, 0.5235], ["O", 0.0854, 0.4871, 0.6727], ["Al", 0.8431, 0.0273, 0.6653], ["Al", 0.5813, 0.1944, 0.1867], ["Ge", 0.2328, 0.4079, 0.9583], ["O", 0.5882, 0.8042, 0.515], ["O", 0.7692, 0.1114, 0.0059], ["O", 0.3995, 0.164, 0.0032], ["O", 0.0588, 0.0818, 0.9477], ["O", 0.5434, 0.0465, 0.1519], ["O", 0.1197, 0.4418, 0.0509], ["Al", 0.8697, 0.6016, 0.8636], ["O", 0.216, 0.2699, 0.9045], ["O", 0.7271, 0.169, 0.221], ["O", 0.511, 0.2245, 0.3069], ["O", 0.9208, 0.9007, 0.0895], ["O", 0.3782, 0.7647, 0.5454], ["O", 0.9655, 0.1023, 0.1612], ["Ge", 0.4049, 0.2134, 0.4111], ["O", 0.7181, 0.2233, 0.4696], ["O", 0.719, 0.623, 0.838], ["O", 0.2711, 0.6691, 0.14], ["Al", 0.0176, 0.8342, 0.7006], ["Al", 0.7475, 0.4389, 0.3355], ["O", 0.992, 0.9834, 0.677], ["O", 0.3245, 0.0045, 0.9], ["Al", 0.926, 0.6053, 0.1107], ["O", 0.6336, 0.3751, 0.6554], ["O", 0.4644, 0.4977, 0.2139], ["O", 0.3013, 0.6654, 0.7248], ["O", 0.0507, 0.2456, 0.7112], ["O", 0.7569, 0.9729, 0.5683], ["Al", 0.0484, 0.1249, 0.6274], ["Al", 0.5014, 0.3818, 0.7386], ["O", 0.6268, 0.5557, 0.045], ["Ge", 0.4449, 0.0155, 0.0118], ["Al", 0.1462, 0.6068, 0.7433], ["Al", 0.0232, 0.1474, 0.2861], ["Al", 0.228, 0.7667, 0.5434], ["O", 0.0618, 0.673, 0.0673], ["O", 0.9031, 0.1521, 0.5914], ["O", 0.6393, 0.4351, 0.4384], ["Ge", 0.4769, 0.7474, 0.4217], ["Al", 0.9713, 0.3931, 0.0051], ["O", 0.8744, 0.3821, 0.3869], ["O", 0.1918, 0.1035, 0.7868], ["Al", 0.1436, 0.5664, 0.1458], ["O", 0.0057, 0.5429, 0.2235], ["O", 0.864, 0.4825, 0.7687], ["O", 0.1803, 0.8856, 0.4738], ["O", 0.8958, 0.5221, 0.9964], ["O", 0.6939, 0.4054, 0.2138], ["Al", 0.633, 0.58, 0.4756], ["Ge", 0.7073, 0.0157, 0.9189], ["O", 0.5575, 0.0323, 0.9127], ["O", 0.1179, 0.0356, 0.3061], ["O", 0.6774, 0.996, 0.3646], ["Ge", 0.1958, 0.028, 0.4258], ["O", 0.814, 0.6951, 0.1469], ["O", 0.692, 0.8443, 0.2105], ["Ge", 0.187, 0.3691, 0.3348], ["Ge", 0.5772, 0.4492, 0.1416], ["O", 0.4733, 0.8782, 0.3301], ["O", 0.0899, 0.4374, 0.4247], ["O", 0.4356, 0.2607, 0.8153], ["O", 0.0033, 0.3368, 0.8773], ["O", 0.2354, 0.6028, 0.5325], ["O", 0.0304, 0.6389, 0.8311]]}, "run_times": ["r²SCAN and HSE06 on the channel's crystal in our DFT code (4 atoms): 11 s on 16 vCPUs (Intel Xeon).", "melt and quench of the insulator on the channel with PET-MAD, 10 runs (299 atoms): 1,350 to 2,890 s each on 16 vCPUs (AMD EPYC).", "r²SCAN relaxation of the stack in our DFT code, 10 runs (389 atoms): 254 to 959 s each on 16 vCPUs (AMD EPYC, Intel Xeon).", "melt, quench and vibrations of the glass with PET-MAD, on its energy's gradient, 6 runs (122 atoms): 2,805 to 4,140 s each on 4 vCPUs (AMD EPYC, Intel Xeon).", "r²SCAN relaxation of the glass in our DFT code, 6 runs (122 atoms): 153 to 290 s each on 16 vCPUs (AMD EPYC, Intel Xeon).", "levels of the glass in our DFT code, once with HSE06 and twice with dielectric-dependent PBE0, 6 runs (122 atoms): 245 to 768 s each on 16 vCPUs (AMD EPYC, Intel Xeon)."]}